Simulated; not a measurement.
{"formula": "Cr2Se3", "space_group": "R-3c", "property": "refractive index and optical absorption", "method": {"name": "r²SCAN by independent particles, moved to HSE06's gap, without excitons, local fields, phonons or spin–orbit coupling", "program": "dft", "known_error": "We have no test on magnets, and in our tests on 54 other crystals with direct gaps over 1.2 eV, it missed the refractive index measured below the gap by 3% on average."}, "notes": ["In a magnet one shift for all transitions is crude, and those within an ion's own shell, which colour many such crystals, are missing.", "HSE06 can open a false gap in a magnetic chalcogenide, pnictide or intermetallic compound of V, Cr, Fe, Co or Ni that is really a metal, or make a real gap far too wide: in one of our tests three times the measured one.", "The onsets share the error of HSE06's gap. In our tests on 44 magnetic insulators of 3d metals, HSE06 missed the measured gap, mostly an edge of absorption, by 0.7 eV on average, and was usually too wide.", "The remaining notes are on the crystal's structure and ground state.", "r²SCAN can choose the wrong magnetic order, or give one to a crystal that really has none."], "caution": "Some of these results are doubtful; see the notes after them.", "values": {"refractive_index_at_long_wavelengths": 3.75, "electronic_permittivity": 14.0, "refractive_index_at_589_nm": 3.54, "refractive_index_at_589_nm_by_polarisation": {"across c": 3.61, "along c": 3.42}, "birefringence_at_long_wavelengths": 0.055, "birefringence_at_589_nm": 0.188, "abbe_number": null, "onset_of_direct_absorption_at_1_per_μm_eV": 0.92, "onset_above_band_gap_eV": 0.44, "onset_of_direct_absorption_at_10_per_μm_eV": 1.32, "direct_absorption_at_589_nm_per_μm": 23, "efficiency_of_an_ideal_solar_cell_0.5_μm_thick_by_direct_absorption_percent": 10.1}, "structure": {"cell": {"a": 6.369, "c": 17.116}, "sites": [["Cr", "12c", 0, 0, 0.1542], ["Se", "18e", 0.3078, 0, 0.25]], "relaxed_in": "r²SCAN", "starting_structure": "a calculated one from the Alexandria database"}, "ground_state": {"method": "r²SCAN", "program": "dft", "energy_above_hull_meV_per_atom": 17, "magnetic_order": "ferromagnetic"}, "notes_on_the_results": {"notes": ["Every transition is moved up by 0.34 eV, which makes the least direct gap 0.73 eV, as in HSE06. The band gap in HSE06 is 0.48 eV, and without phonons nothing is absorbed between the two.", "The transition across r²SCAN's least direct gap, at Γ, is forbidden or nearly so: its Kane energy 2|p|²/m is under 0.01 eV. The first transition at that point whose mean Kane energy is 1 eV or more lies 0.55 eV higher.", "Some polarisation reaches 1 per μm at 0.88 eV, and at 1.11 eV all of them do, a spread of 0.23 eV. By axis, it is first reached at 0.88 eV across c and 1.11 eV along c.", "Up to 8 eV, the mean ε₂, smoothed by 0.1 eV, has peaks of 11 at 1.6 eV and 15 at 2.9 eV.", "Light of 589 nm lies above the direct gap, so the index there is the real part of a complex one, which we haven't tested and which can change fast with the wavelength. The mean index rises by 0.2943 from 656 to 486 nm, for an Abbe number of 8.7, which doesn't count, since the crystal absorbs at or near those wavelengths.", "Sunlight (AM1.5G) offers 66.8 mA/cm² above the band gap of 0.48 eV, of which a film 500 nm thick on a mirror, with no reflection at its front, absorbs 50.4 by direct transitions. With only the radiative loss of a perfect absorber with that gap, a film's efficiency would be 10.1%.", "The remaining notes are on the crystal's structure and ground state.", "The crystal lies 17 meV per atom above another structure of this formula, a measured one (COD 1527062) in space group R-3.", "Calculated moments can open a gap as narrow as this crystal's in one that is really a metal, as r²SCAN's do in TaSe₂, though a real gap may also be wider."]}, "run_times": {"this_property": ["HSE06 single point with band energies, 3 runs (10 atoms, 50 k-points, spin-polarised): from 42 s (bands at 1 k-point) to 60 s (bands at 3 k-points) on 16 vCPUs (AMD EPYC), summing to 2.6 min.", "PBEsol+U single point, 6 runs (10 atoms, 16 k-points, spin-polarised): 6 to 11 s each on 4 vCPUs (AMD EPYC), summing to 53 s.", "PBEsol+U search for the lowest filling of the orbitals (10 atoms, 16 k-points, spin-polarised, light settings): 78 s on 4 vCPUs (AMD EPYC).", "r²SCAN single point with independent-particle optics (10 atoms, 6×6×6 k-mesh, 141 bands, k·p interpolation between the k-points, spin-polarised): 1.8 min on 4 vCPUs (AMD EPYC).", "r²SCAN single point with independent-particle optics (10 atoms, 6×6×6 k-mesh, 1 k-point for the optics, 33 empty bands, spin-polarised): 61 s on 4 vCPUs (AMD EPYC).", "Together these used 61 vCPU-minutes."]}}